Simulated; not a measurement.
{"step": "MoO(NH3)Cl2* → MoO(NH2)Cl2* + H*", "face": "β-Mo₂N(001)", "about": "Part of a network of reactions for the thermal atomic layer deposition of Mo2N on itself. The slab was cut from the crystal at rev-vdW-DF2's lattice (a = 4.244, c = 7.987 Å), and is 10.3 Å thick, with its lowest 67% of atoms held and Mo and N outermost. In rev-vdW-DF2 it had the lowest surface energy of 12 endings with the film's own formula, of 8 low-index faces that aren't polar, each in its smallest cell. In rev-vdW-DF2's tests of this slab with Cl, CO and an adatom, a finer k-mesh than the energies' moved an energy of adsorption by up to 0.03 eV (1.3%), a wider cell (where the site was the same) by 0.01 eV (0.4%), and more held layers by 0.01 eV (0.6%), where the percentages are of those energies' mean size. In rev-vdW-DF2 3.5% of the bulk crystal's phonon modes are imaginary, down to 125i cm⁻¹, so it may distort, though this slab didn't. By that functional's static energies this ending would take up more N wherever the film is stable, so a lone fragment here binds to a face that would probably be partly covered. Vibrations are taken on a rigid slab, so by the reduced mass the stretch of a bond to one of its N, other than H's, can be a quarter or more too low. The film is taken to be this form of the crystal, though it may grow in another, or be amorphous.", "method": "Plane-wave PAW DFT in our DFT code. rev-vdW-DF2 made the structures and vibrations, from starts that learned potentials proposed, and r²SCAN+rVV10, optB88-vdW and RPBE are single points on those structures. optB88-vdW is close kin to rev-vdW-DF2, so their agreement shows little, and RPBE has no dispersion, so it binds large fragments too weakly. A star marks what is adsorbed. Each fragment is alone in its cell on a clean face, where a film that grows is crowded and rough. Energies are electronic, with no zero-point energy unless they say so. The slab is Mo72N36, with its lowest 72 atoms held, in a cell of 1.08 nm² by 27.5 Å, with a dipole correction. Its k-mesh is 2×2 shifted for structures and 3×3 shifted for energies, which are extrapolated from a Gaussian smearing of 0.2 eV. Each energy had a search for lower electronic states. rev-vdW-DF2's also tested for a magnet, and the other methods have spin only where it found one. Wavenumbers are with the slab held still, so by the reduced mass the stretch of a bond to one of its atoms is too low, by up to about half where that atom is much the lighter. Reactants and products are each at their lowest found, and apart, from runs that aren't among those timed here. Atoms count as bonded within 1.22 times the sum of their covalent radii plus 0.1 Å, and hollows of different stacking aren't told apart.", "search": "The learned potential PET-MAD began 18 scans and 40 guesses with the bonds half made, and refined the lowest, which it also tried at 24 other places. Another learned potential climbed from 32 copies of the lowest tops. DFT tried 3 of the lowest paths, and a lower one may exist. Moves between sites and conformers are taken to be faster than the step. One calculator jumped between all these structures, which is the likely cause of any warning on its trajectory's energy.", "known_errors": ["Against 15 barriers of small molecules on Ru, Rh, Ir and NiAl, derived from measurements (three are those of functionals that match molecular beams, one of them RPBE), the mean absolute error was 0.41 eV (46% of the mean size) in rev-vdW-DF2, 0.50 (55%) in r²SCAN+rVV10, 0.35 (39%) in optB88-vdW and 0.16 (18%) in RPBE. On average rev-vdW-DF2 put the 7 from the gas 0.56 eV (77%) too low, the 5 splittings on the surface 0.29 eV (31%) too low and the 3 recombinations 0.28 eV (22%) too high. In rev-vdW-DF2, 29 differences between them of over 0.2 eV (0.87 on average) were 58% off, and 86% had the right sign. So rev-vdW-DF2 missed our pass mark (0.2 eV and 25%, with differences under 50% off and 85% right in sign). RPBE met it. Trends between faces are barely tested. No measured case had a halogen, a precursor or a large ligand, or was on Mo or a silicide.", "In all 26 whole reactions that were checked against tabulated enthalpies (of metal halides, carbonyls and RuO₄), all four methods put the way from the gaseous precursor to the film too far uphill, by a mean 1.6 to 1.9 eV a molecule (47% to 57% of the mean size). Their spread doesn't show this error, and how it's shared among the steps is unknown.", "A random 162 steps were searched again on PET-MAD alone, about three times as hard and from another seed. In rev-vdW-DF2 its top was over 0.1 eV lower (about 14% of a typical barrier) in 24, and that much higher in 11. Only 10 of the lower ones were converged saddles that lead to the products, and those were at most 0.5 eV lower.", "As a test of the program alone, VASP made r²SCAN+rVV10 single points on the same structures for 1099 steps of smaller fragments without spin. Its barriers differed from our DFT code's by a mean 0.004 eV (0.6% of their mean size), and by at most 0.03."], "outcome": "The top is a saddle that was converged on DFT's forces, with a negative curvature along its mode. DFT relaxations from its two sides gave the structures before and after it. Those could stop at 0.05 eV/Å, so either may be a shelf and no true minimum.", "top_above_the_reactants_eV": {"rev-vdW-DF2": 0.69, "r²SCAN+rVV10": 0.8, "optB88-vdW": 0.76, "RPBE": 0.97, "range": "0.28 eV, 35% of their mean size (0.11 eV without RPBE)"}, "reaction_energy_eV": {"rev-vdW-DF2": -1.11, "r²SCAN+rVV10": -1.09, "optB88-vdW": -1.03, "RPBE": -0.79, "range": "0.32 eV, 32% of their mean size (0.08 eV without RPBE)", "signs": "agree"}, "rates": {"about": "By transition-state theory, at kT/h over the highest in free energy of the top and the two sides, with no tunnelling, diffusion or count of equivalent paths. Where two fragments meet, a constant is per site, and is to be multiplied by both coverages. The adsorbate's atoms vibrate harmonically on a rigid slab, with imaginary modes and those under 50 cm⁻¹ raised to that, which understates the entropy of what is loosely bound.", "°C": [200, 300, 400], "forward": {"rev-vdW-DF2_zero_point_change_to_the_top_eV": -0.16, "rev-vdW-DF2_prefactor_over_the_top_at_300_°C_per_s": "4.5e+11", "log10_rate_constant_per_s": {"rev-vdW-DF2": [6.0, 7.0, 7.7], "r²SCAN+rVV10": [4.9, 6.1, 6.9], "optB88-vdW": [5.2, 6.4, 7.2], "RPBE": [3.0, 4.5, 5.6], "range": [3.0, 2.5, 2.1], "range_without_RPBE": [1.1, 0.9, 0.8]}}, "backward": {"rev-vdW-DF2_zero_point_change_to_the_top_eV": 0.01, "rev-vdW-DF2_prefactor_over_the_top_at_300_°C_per_s": "1.8e+13", "log10_rate_constant_per_s": {"rev-vdW-DF2": [-6.1, -2.7, -0.3], "r²SCAN+rVV10": [-7.1, -3.5, -1.0], "optB88-vdW": [-6.0, -2.6, -0.2], "RPBE": [-5.7, -2.3, 0.0], "range": [1.4, 1.2, 1.0], "range_without_RPBE": [1.1, 0.9, 0.8]}}}, "in_rev-vdW-DF2": {"apart": {"MoO(NH3)Cl2*": "Mo to 4 Mo; Cl to 1 Mo (×2); O to 1 Mo", "MoO(NH2)Cl2*": "Mo to 4 Mo; Cl to 1 Mo (×2); N to 1 Mo; O to 1 Mo", "H*": "H to 4 Mo"}, "along_the_path": {"before": {"eV_against_the_top_on_the_structures_mesh": -0.66, "parting_N4–H7_Å": 1.02, "bonded": "Mo to 4 Mo; Cl to 1 Mo (×2); O to 1 Mo"}, "top": {"eV_against_the_top_on_the_structures_mesh": 0.0, "parting_N4–H7_Å": 1.29, "bonded": "Mo to 4 Mo; Cl to 1 Mo (×2); N to 1 Mo; H to 1 Mo; O to 1 Mo"}, "after": {"eV_against_the_top_on_the_structures_mesh": -1.58, "parting_N4–H7_Å": 2.9, "bonded": "Mo to 4 Mo; Cl to 1 Mo (×2); N to 1 Mo; H to 4 Mo; O to 1 Mo"}}, "at_the_top": {"bonds_to_the_slab_Å": {"Mo1–Mo(s)": [2.75, 2.83, 2.88, 2.95], "Cl2–Mo(s)": [2.49], "Cl3–Mo(s)": [2.51], "N4–Mo(s)": [2.29], "H7–Mo(s)": [1.92], "O8–Mo(s)": [2.02]}, "own_bonds_Å": {"Mo1–Cl2": 2.41, "Mo1–Cl3": 2.49, "Mo1–N4": 2.2, "N4–H5": 1.03, "N4–H6": 1.03, "N4–H7": 1.29, "Mo1–O8": 1.83}, "bader_charge_e": -1.13, "bader_charges_e": {"Mo1": 1.22, "Cl2": -0.56, "Cl3": -0.62, "N4": -1.09, "H5": 0.4, "H6": 0.39, "H7": 0.09, "O8": -0.95}, "work_function_eV": {"clean": 4.15, "with_it": 4.0}, "d_band_centre_of_the_bonded_atoms_when_clean_eV": -0.3, "largest_move_of_a_slab_atom_Å": 0.14, "wavenumbers_cm-1": "1033i 75 93 101 147 169 181 193 199 250 265 292 324 408 412 486 647 685 932 1181 1411 1512 3298 3388", "structure_Å": "Mo1 0.00 0.00 1.74; Cl2 1.64 1.71 2.21; Cl3 -1.73 1.71 2.29; N4 -1.65 -1.42 2.05; H5 -2.36 -0.91 2.60; H6 -1.30 -2.21 2.59; H7 -2.48 -2.03 1.27; O8 1.25 -1.34 1.85; Mo(s) 1.48 1.57 -0.27; Mo(s) -1.49 -1.37 -0.24; Mo(s) -1.45 1.56 -0.20; Mo(s) 1.43 -1.39 -0.16"}}, "run_times": ["a search for a fragment's poses with the learned potential PET-MAD (116 atoms): 1,158 s on 16 vCPUs (AMD EPYC).", "a search for a step's saddles with the learned potential PET-MAD (116 atoms): 1,444 s on 16 vCPUs (Intel Xeon).", "rev-vdW-DF2 search for a saddle and its ends in our DFT code, with the learned potential PET-MAD choosing the steps (116 atoms): 1,592 s on 16 vCPUs (AMD EPYC).", "rev-vdW-DF2 relaxation of a slab in our DFT code (108 atoms): 56 s on 16 vCPUs (AMD EPYC).", "rev-vdW-DF2 single point on a slab in our DFT code, with a search for lower electronic states, 3 runs (108 to 116 atoms): 31 to 1,487 s each on 16 vCPUs (AMD EPYC, Intel Xeon).", "r²SCAN+rVV10 single point on a slab in our DFT code, with a search for lower electronic states, 2 runs (108 to 116 atoms): 227 to 344 s each on 16 vCPUs (AMD EPYC, Intel Xeon).", "optB88-vdW single point on a slab in our DFT code, with a search for lower electronic states, 2 runs (108 to 116 atoms): 89 to 95 s each on 16 vCPUs (AMD EPYC, Intel Xeon).", "RPBE single point on a slab in our DFT code, with a search for lower electronic states, 2 runs (108 to 116 atoms): 122 to 132 s each on 16 vCPUs (Intel Xeon).", "searches for saddles and their ends with a learned potential, and not DFT (116 atoms): 22 s on one shared H100.", "rev-vdW-DF2 force constants of an adsorbate by finite differences in our DFT code, 2 runs (116 atoms): 499 to 937 s each on 16 vCPUs (AMD EPYC)."]}